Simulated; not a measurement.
{"pair": "Os–Tl", "atomic_numbers": [76, 81], "series": ["Short-range repulsion between Os and another atom", "Short-range repulsion between Tl and another atom"], "about": "The energy of two neutral atoms as they're pushed together, over that of the separate atoms in the same method. It sets how an ion scatters and slows in plasma etching, sputtering and implantation. Each value is that of the lowest electronic state found with the nuclei at rest. A real collision can be too fast to stay in that state, and can eject electrons, and in a solid the neighbours change the last few eV.", "method": "All-electron calculations in PySCF, spin-unrestricted, with scalar relativity (spin-free X2C), Gaussian nuclei, density fitting and no spin–orbit coupling. The basis is Dyall's uncontracted all-electron triple-zeta one, to which we added even-tempered diffuse functions, and d and f functions in its gaps. It has no counterpoise correction. Of the functionals, r²SCAN is the main one, and only ωB97M-V has a term for dispersion.", "search": "At each distance r²SCAN searched the spins and the numbers of filled σ, π, δ and φ orbitals, in the like double-zeta basis, with real orbitals and the symmetry C2v. It moved one electron at a time, tried the neighbouring distances' configurations and orbitals, and tried opposite spins on the two atoms. The other methods ranked up to twelve of its configurations within 2 eV of its lowest, in that basis. Its own lowest few and each of theirs were then run in the triple-zeta basis, where each method gives its lowest. They all start from r²SCAN's orbitals, so they can miss a state that it puts higher or lacks, as where Hartree–Fock would part the two spins further, or slide into another of the same symmetry. No solution's stability was tested, so one may be a saddle point, and too high. For each free atom, up to eight within 2 eV were run in every method. A d-block atom was also run from every high-spin filling of its s and d orbitals, and of their hybrids. Under about 100 eV, Hartree–Fock then made a like search of its own for the pair, and gives the lower of its two results. MP2 and CCSD(T) weren't run on that search's states.", "correlated_methods": "CCSD(T) is unrestricted MP2 in the triple-zeta basis, plus the difference between CCSD(T) and MP2 in the double-zeta one, without its highest empty orbitals. For the pair it's the lowest over the configurations that are lowest in r²SCAN, ωB97M-V or MP2. A run with an amplitude over 0.6 has broken down, and isn't counted, for the pair or for an atom. CCSD(T) also needs the same Hartree–Fock determinant in both bases. So under 100 eV it isn't given where a jump in the difference between their MP2 correlation energies suggests otherwise, as at about 0.2% of points. MP2 and CCSD(T) correlate the outer 21 of the 157 electrons, and are given only at distances where a gap still lies between those and the rest. In MP2 tests of four heavy pairs that freeze shallow shells, that raised the repulsion by up to 4% at 20 to 110 eV, and by up to 16% at a few eV.", "formulas": "ZBL, Kr–C and Molière aren't calculations of this pair. They're the general screened Coulomb formulas that simulators of sputtering and implantation use, with the last two on Firsov's screening length, as in SDTrimSP's manual (Mutzke et al., report IPP 2019-02).", "numerical_checks": "A sample of 89 pairs was searched again, about twice as widely. Atoms with open d shells are the hardest to search, and there is one such atom in 39 of those pairs, and two in 14. Of the sample's 1845 distances, the second search was over 0.05 eV lower at 5 (at worst by 0.08 eV, for Mg–La at 2.2 Å, or 4% of its energy of 2.11 eV), and the first at 4 (at worst by 0.12 eV, for Br–Zr at 2 Å, or 7.1% of its energy of -1.67 eV). At 24 test geometries of 12 pairs, a much finer grid, exact integrals on the same density, and dropping fewer nearly dependent functions each moved r²SCAN's repulsion by at most 0.004 eV, and at most 0.7%.", "lab_check": "This sort of pair hasn't been checked against measurements, which we have only for pairs of noble gases. Pairs of noble gases missed our check against 26 curves of 14 pairs, which were fitted to the scattering of fast beams between 1954 and 1974, and mostly come from one review (Leonas, Sov. Phys. Usp. 15, 266 (1973)). At the middles of those curves, from 0.4 to 78 eV, r²SCAN's closest approach is off by a mean 5.4% (the mark was 5%, the signed mean is +3.7% and the worst 13%), CCSD(T)'s by 5.4% and the ZBL formula's by 9.7%. In its changes between pairs, of a mean 0.61 Å, r²SCAN is off by 21% (the mark was a third), with the right sign in 219 of the 222 over 0.1 Å.", "doubts": ["All the methods lack spin–orbit coupling, which is strong in Os and Tl. In rough tests of six pairs with W, Pt, Pb or Bi (smeared r²SCAN without spin, in the double-zeta basis), it raised the repulsion by 8 to 48% at 2 to 5 eV, and moved it by up to 5% near 35 eV, and by at most 0.6% over 200 eV. So the last few eV are probably too low, and the free atom's spin needn't be the real one's.", "Some of these results are doubtful; see the notes after them."], "free_atoms_in_r²SCAN": {"Os": {"spin": 4, "highest_filled_level_eV": -5.02}, "Tl": {"spin": 1, "highest_filled_level_eV": -2.89}}, "energies_eV": [{"distance_Å": 0.45, "r²SCAN": 8064.4, "LDA": 8043.9, "PBE0": 8059.4, "ωB97M-V": 8064.2, "Hartree–Fock": 8075.3, "MP2": 8067.4, "CCSD(T)": 8068.8, "ZBL": 9334.8, "Kr–C": 7588.3, "Molière": 9770.3}, {"distance_Å": 0.5, "r²SCAN": 5593.3, "LDA": 5576.5, "PBE0": 5588.0, "ωB97M-V": 5591.4, "Hartree–Fock": 5595.8, "ZBL": 6677.2, "Kr–C": 5336.0, "Molière": 7058.9}, {"distance_Å": 0.6, "r²SCAN": 2893.7, "LDA": 2881.9, "PBE0": 2890.5, "ωB97M-V": 2892.9, "Hartree–Fock": 2895.8, "ZBL": 3602.3, "Kr–C": 2783.8, "Molière": 3800.4}, {"distance_Å": 0.7, "r²SCAN": 1614.3, "LDA": 1605.2, "PBE0": 1612.3, "ωB97M-V": 1614.1, "Hartree–Fock": 1617.7, "ZBL": 2049.5, "Kr–C": 1530.6, "Molière": 2107.1}, {"distance_Å": 0.8, "r²SCAN": 940.2, "LDA": 933.1, "PBE0": 939.0, "ωB97M-V": 940.4, "Hartree–Fock": 944.3, "ZBL": 1213.9, "Kr–C": 872.7, "Molière": 1193.0}, {"distance_Å": 0.9, "r²SCAN": 566.3, "LDA": 560.6, "PBE0": 565.5, "ωB97M-V": 566.6, "Hartree–Fock": 570.3, "ZBL": 742.8, "Kr–C": 510.5, "Molière": 686.2}, {"distance_Å": 1.0, "r²SCAN": 351.8, "LDA": 347.0, "PBE0": 351.2, "ωB97M-V": 352.0, "Hartree–Fock": 355.8, "MP2": 353.6, "CCSD(T)": 354.2, "ZBL": 467.4, "Kr–C": 304.2, "Molière": 399.7}, {"distance_Å": 1.1, "r²SCAN": 224.4, "LDA": 220.1, "PBE0": 223.9, "ωB97M-V": 224.6, "Hartree–Fock": 228.6, "MP2": 225.8, "CCSD(T)": 226.6, "ZBL": 301.4, "Kr–C": 183.7, "Molière": 235.1}, {"distance_Å": 1.2, "r²SCAN": 145.5, "LDA": 141.5, "PBE0": 145.3, "ωB97M-V": 145.9, "Hartree–Fock": 150.3, "MP2": 146.5, "CCSD(T)": 147.4, "ZBL": 198.8, "Kr–C": 112.2, "Molière": 139.5}, {"distance_Å": 1.3, "r²SCAN": 95.1, "LDA": 91.52, "PBE0": 95.01, "ωB97M-V": 95.57, "Hartree–Fock": 100.2, "MP2": 95.84, "CCSD(T)": 96.78, "ZBL": 133.7, "Kr–C": 69.04, "Molière": 83.32}, {"distance_Å": 1.4, "r²SCAN": 62.27, "LDA": 59.03, "PBE0": 62.31, "ωB97M-V": 62.86, "Hartree–Fock": 67.59, "MP2": 62.73, "CCSD(T)": 63.73, "ZBL": 91.6, "Kr–C": 42.79, "Molière": 50.07}, {"distance_Å": 1.5, "r²SCAN": 40.76, "LDA": 37.83, "PBE0": 40.88, "ωB97M-V": 41.4, "Hartree–Fock": 46.14, "MP2": 41.13, "CCSD(T)": 41.97, "ZBL": 63.76, "Kr–C": 26.66, "Molière": 30.24}, {"distance_Å": 1.6, "r²SCAN": 26.25, "LDA": 23.87, "PBE0": 26.64, "ωB97M-V": 27.19, "Hartree–Fock": 31.33, "MP2": 26.57, "CCSD(T)": 27.4, "ZBL": 45.01, "Kr–C": 16.69, "Molière": 18.35}, {"distance_Å": 1.8, "r²SCAN": 10.15, "LDA": 8.296, "PBE0": 10.52, "ωB97M-V": 11.05, "Hartree–Fock": 13.96, "MP2": 10.35, "CCSD(T)": 11.03, "ZBL": 23.24, "Kr–C": 6.621, "Molière": 6.83}, {"distance_Å": 2.0, "r²SCAN": 2.77, "LDA": 1.115, "PBE0": 2.951, "ωB97M-V": 3.359, "Hartree–Fock": 6.126, "MP2": 2.794, "CCSD(T)": 3.256, "ZBL": 12.45, "Kr–C": 2.66, "Molière": 2.574}, {"distance_Å": 2.2, "r²SCAN": -0.591, "LDA": -1.836, "PBE0": -0.324, "ωB97M-V": 0.087, "Hartree–Fock": 2.248, "MP2": 0.049, "CCSD(T)": -0.054, "ZBL": 6.858, "Kr–C": 1.079, "Molière": 0.98}, {"distance_Å": 2.4, "r²SCAN": -1.992, "LDA": -2.918, "PBE0": -1.712, "ωB97M-V": -1.276, "Hartree–Fock": 0.529, "MP2": -1.314, "CCSD(T)": -1.476, "ZBL": 3.851, "Kr–C": 0.442, "Molière": 0.376}], "closest_approach": {"about": "The turning point of a head-on collision with that energy in the centre-of-mass frame, by interpolating each method's energies.", "values": [{"energy_eV": 1, "distance_Å": {"r²SCAN": 2.085, "LDA": 2.005, "PBE0": 2.098, "ωB97M-V": 2.124, "Hartree–Fock": 2.32, "MP2": 2.112, "CCSD(T)": 2.116, "ZBL": 2.886, "Kr–C": 2.217, "Molière": 2.196}, "formulas'_errors_in_%_of_r²SCAN's_distance": {"ZBL": 38.4, "Kr–C": 6.4, "Molière": 5.3}, "of_the_methods_but_Hartree–Fock": {"spread_in_%_of_r²SCAN's_distance": 5.7, "against_ZBL": "all stop the atoms closer together"}}, {"energy_eV": 3, "distance_Å": {"r²SCAN": 1.991, "LDA": 1.928, "PBE0": 1.998, "ωB97M-V": 2.015, "Hartree–Fock": 2.148, "MP2": 1.991, "CCSD(T)": 2.011, "ZBL": 2.488, "Kr–C": 1.973, "Molière": 1.968}, "formulas'_errors_in_%_of_r²SCAN's_distance": {"ZBL": 25.0, "Kr–C": -0.9, "Molière": -1.1}, "of_the_methods_but_Hartree–Fock": {"spread_in_%_of_r²SCAN's_distance": 4.4, "against_ZBL": "all stop the atoms closer together"}}, {"energy_eV": 10, "distance_Å": {"r²SCAN": 1.803, "LDA": 1.769, "PBE0": 1.81, "ωB97M-V": 1.82, "Hartree–Fock": 1.883, "MP2": 1.807, "CCSD(T)": 1.819, "ZBL": 2.073, "Kr–C": 1.71, "Molière": 1.722}, "formulas'_errors_in_%_of_r²SCAN's_distance": {"ZBL": 15.0, "Kr–C": -5.1, "Molière": -4.5}, "of_the_methods_but_Hartree–Fock": {"spread_in_%_of_r²SCAN's_distance": 2.8, "against_ZBL": "all stop the atoms closer together"}}, {"energy_eV": 30, "distance_Å": {"r²SCAN": 1.57, "LDA": 1.551, "PBE0": 1.573, "ωB97M-V": 1.577, "Hartree–Fock": 1.611, "MP2": 1.573, "CCSD(T)": 1.579, "ZBL": 1.721, "Kr–C": 1.475, "Molière": 1.502}, "formulas'_errors_in_%_of_r²SCAN's_distance": {"ZBL": 9.6, "Kr–C": -6.1, "Molière": -4.4}, "of_the_methods_but_Hartree–Fock": {"spread_in_%_of_r²SCAN's_distance": 1.8, "against_ZBL": "all stop the atoms closer together"}}, {"energy_eV": 100, "distance_Å": {"r²SCAN": 1.288, "LDA": 1.28, "PBE0": 1.288, "ωB97M-V": 1.289, "Hartree–Fock": 1.301, "MP2": 1.29, "CCSD(T)": 1.292, "ZBL": 1.376, "Kr–C": 1.224, "Molière": 1.264}, "formulas'_errors_in_%_of_r²SCAN's_distance": {"ZBL": 6.9, "Kr–C": -5.0, "Molière": -1.8}, "of_the_methods_but_Hartree–Fock": {"spread_in_%_of_r²SCAN's_distance": 1.0, "against_ZBL": "all stop the atoms closer together"}}, {"energy_eV": 300, "distance_Å": {"r²SCAN": 1.035, "LDA": 1.032, "PBE0": 1.034, "ωB97M-V": 1.035, "Hartree–Fock": 1.038, "MP2": 1.037, "CCSD(T)": 1.037, "ZBL": 1.101, "Kr–C": 1.003, "Molière": 1.054}, "formulas'_errors_in_%_of_r²SCAN's_distance": {"ZBL": 6.4, "Kr–C": -3.1, "Molière": 1.8}, "of_the_methods_but_Hartree–Fock": {"spread_in_%_of_r²SCAN's_distance": 0.6, "against_ZBL": "all stop the atoms closer together"}}, {"energy_eV": 1000, "distance_Å": {"r²SCAN": 0.788, "LDA": 0.787, "PBE0": 0.788, "ωB97M-V": 0.788, "Hartree–Fock": 0.789, "ZBL": 0.839, "Kr–C": 0.775, "Molière": 0.832}, "formulas'_errors_in_%_of_r²SCAN's_distance": {"ZBL": 6.4, "Kr–C": -1.6, "Molière": 5.5}, "of_the_methods_but_Hartree–Fock": {"spread_in_%_of_r²SCAN's_distance": 0.2, "against_ZBL": "all stop the atoms closer together"}}, {"energy_eV": 3000, "distance_Å": {"r²SCAN": 0.594, "LDA": 0.594, "PBE0": 0.594, "ωB97M-V": 0.594, "Hartree–Fock": 0.594, "ZBL": 0.632, "Kr–C": 0.588, "Molière": 0.64}, "formulas'_errors_in_%_of_r²SCAN's_distance": {"ZBL": 6.3, "Kr–C": -1.0, "Molière": 7.6}, "of_the_methods_but_Hartree–Fock": {"spread_in_%_of_r²SCAN's_distance": 0.1, "against_ZBL": "all stop the atoms closer together"}}]}, "momentum_transfer_cross_section": {"about": "The classical scattering integral of 1 − cos θ over the impact area, at that energy in the centre-of-mass frame, by our own quadrature. A calculated curve counts only where it's positive, so the pair's attraction is left out. The nuclear stopping is the energy that the moving atom loses to one at rest, integrated over the impact area, and so is that area times half its loss in a head-on collision. It's for the elements' mean masses, and leaves out electronic stopping.", "values": [{"energy_eV": 100, "area_Å²": {"r²SCAN": 5.94, "LDA": 5.85, "PBE0": 5.94, "ωB97M-V": 5.95, "MP2": 5.95, "CCSD(T)": 5.98, "ZBL": 6.78, "Kr–C": 5.25, "Molière": 5.54}, "formulas'_errors_in_%_of_r²SCAN's_area": {"ZBL": 14.2, "Kr–C": -11.6, "Molière": -6.6}, "nuclear_stopping": {"Os on Tl": {"energy_in_the_laboratory_eV": 193, "eV_Å²": {"r²SCAN": 572.0, "ZBL": 654.0}}, "Tl on Os": {"energy_in_the_laboratory_eV": 207, "eV_Å²": {"r²SCAN": 615.0, "ZBL": 702.0}}}}, {"energy_eV": 300, "area_Å²": {"r²SCAN": 3.92, "LDA": 3.89, "PBE0": 3.91, "ωB97M-V": 3.91, "MP2": 3.93, "CCSD(T)": 3.93, "ZBL": 4.4, "Kr–C": 3.6, "Molière": 3.93}, "formulas'_errors_in_%_of_r²SCAN's_area": {"ZBL": 12.4, "Kr–C": -8.0, "Molière": 0.2}, "nuclear_stopping": {"Os on Tl": {"energy_in_the_laboratory_eV": 579, "eV_Å²": {"r²SCAN": 1130.0, "ZBL": 1270.0}}, "Tl on Os": {"energy_in_the_laboratory_eV": 622, "eV_Å²": {"r²SCAN": 1220.0, "ZBL": 1370.0}}}}, {"energy_eV": 1000, "area_Å²": {"r²SCAN": 2.31, "LDA": 2.31, "PBE0": 2.31, "ωB97M-V": 2.31, "ZBL": 2.61, "Kr–C": 2.22, "Molière": 2.52}, "formulas'_errors_in_%_of_r²SCAN's_area": {"ZBL": 12.8, "Kr–C": -4.1, "Molière": 8.7}, "nuclear_stopping": {"Os on Tl": {"energy_in_the_laboratory_eV": 1931, "eV_Å²": {"r²SCAN": 2230.0, "ZBL": 2520.0}}, "Tl on Os": {"energy_in_the_laboratory_eV": 2074, "eV_Å²": {"r²SCAN": 2400.0, "ZBL": 2710.0}}}}, {"energy_eV": 3000, "area_Å²": {"r²SCAN": 1.35, "LDA": 1.35, "PBE0": 1.35, "ωB97M-V": 1.35, "ZBL": 1.53, "Kr–C": 1.32, "Molière": 1.55}, "formulas'_errors_in_%_of_r²SCAN's_area": {"ZBL": 13.0, "Kr–C": -2.3, "Molière": 14.6}, "nuclear_stopping": {"Os on Tl": {"energy_in_the_laboratory_eV": 5792, "eV_Å²": {"r²SCAN": 3910.0, "ZBL": 4420.0}}, "Tl on Os": {"energy_in_the_laboratory_eV": 6223, "eV_Å²": {"r²SCAN": 4200.0, "ZBL": 4740.0}}}}]}, "electronic_states": {"about": "In r²SCAN. The screening is the energy as a share of the bare nuclei's repulsion. The spin is the excess of electrons with one spin over those with the other, or 2S. Where S² is well over S(S + 1), the determinant mixes several spin states, and its spin needn't be the true ground state's. Other methods' spins are given where their lowest configuration's differs. A dipole is positive if the second atom's end is. The next configuration's energy is over the lowest's, and is given only where one that was run lies within 1 eV. It has to differ in its numbers of σ, π, δ or φ electrons, or of doubly filled orbitals.", "values": [{"distance_Å": 0.45, "screening": 0.0409, "electrons": "51 σ, 64 π, 32 δ, 10 φ", "S²": 1.77, "highest_filled_level_eV": -3.26, "dipole_D": -0.36, "next_configuration_eV": 0.78, "starts_tried": 18}, {"distance_Å": 0.5, "screening": 0.0315, "electrons": "53 σ, 64 π, 32 δ, 8 φ", "S²": 0.75, "highest_filled_level_eV": -3.6, "dipole_D": 0.02, "starts_tried": 10}, {"distance_Å": 0.6, "screening": 0.0196, "electrons": "53 σ, 64 π, 32 δ, 8 φ", "S²": 0.75, "highest_filled_level_eV": -5.42, "dipole_D": -2.02, "starts_tried": 8}, {"distance_Å": 0.7, "screening": 0.0127, "electrons": "53 σ, 64 π, 32 δ, 8 φ", "S²": 0.76, "highest_filled_level_eV": -6.09, "dipole_D": -1.97, "starts_tried": 6}, {"distance_Å": 0.8, "screening": 0.00849, "electrons": "53 σ, 64 π, 32 δ, 8 φ", "S²": 0.76, "highest_filled_level_eV": -6.07, "dipole_D": -1.57, "starts_tried": 6}, {"distance_Å": 0.9, "screening": 0.00575, "electrons": "53 σ, 64 π, 32 δ, 8 φ", "S²": 0.76, "highest_filled_level_eV": -6.17, "dipole_D": -1.74, "starts_tried": 6}, {"screening": 0.00397, "electrons": "53 σ, 64 π, 32 δ, 8 φ", "S²": 0.76, "highest_filled_level_eV": -5.83, "dipole_D": -2.38, "next_configuration_eV": 0.59, "starts_tried": 11}, {"distance_Å": 1.1, "screening": 0.00278, "electrons": "53 σ, 64 π, 32 δ, 8 φ", "S²": 0.75, "highest_filled_level_eV": -5.46, "dipole_D": -3.28, "next_configuration_eV": 0.03, "starts_tried": 16}, {"distance_Å": 1.2, "screening": 0.00197, "electrons": "54 σ, 63 π, 32 δ, 8 φ", "S²": 0.76, "highest_filled_level_eV": -5.5, "dipole_D": -0.52, "next_configuration_eV": 0.06, "starts_tried": 17}, {"distance_Å": 1.3, "screening": 0.00139, "electrons": "53 σ, 64 π, 32 δ, 8 φ", "S²": 0.93, "highest_filled_level_eV": -5.06, "dipole_D": -2.46, "next_configuration_eV": 0.1, "starts_tried": 18}, {"distance_Å": 1.4, "screening": 0.000984, "electrons": "53 σ, 64 π, 32 δ, 8 φ", "S²": 0.81, "highest_filled_level_eV": -4.95, "dipole_D": -1.82, "next_configuration_eV": 0.26, "starts_tried": 18}, {"distance_Å": 1.5, "screening": 0.00069, "electrons": "53 σ, 64 π, 32 δ, 8 φ", "S²": 0.77, "highest_filled_level_eV": -4.73, "dipole_D": -1.14, "next_configuration_eV": 0.21, "starts_tried": 18}, {"distance_Å": 1.6, "screening": 0.000474, "electrons": "54 σ, 64 π, 31 δ, 8 φ", "S²": 0.83, "highest_filled_level_eV": -4.72, "dipole_D": 0.28, "spin_in_other_methods": {"Hartree–Fock": 3}, "next_configuration_eV": 0.37, "starts_tried": 19}, {"distance_Å": 1.8, "screening": 0.000206, "electrons": "54 σ, 64 π, 31 δ, 8 φ", "S²": 1.26, "highest_filled_level_eV": -4.62, "dipole_D": 1.1, "spin_in_other_methods": {"PBE0": 3, "Hartree–Fock": 3}, "next_configuration_eV": 0.01, "starts_tried": 22}, {"distance_Å": 2.0, "screening": 6.25e-05, "electrons": "54 σ, 64 π, 31 δ, 8 φ", "spin": 3, "S²": 3.8, "highest_filled_level_eV": -4.0, "dipole_D": 0.17, "next_configuration_eV": 0.0, "starts_tried": 21}, {"distance_Å": 2.2, "screening": -1.47e-05, "electrons": "55 σ, 64 π, 30 δ, 8 φ", "spin": 3, "S²": 3.79, "highest_filled_level_eV": -4.6, "dipole_D": 0.62, "next_configuration_eV": 0.39, "starts_tried": 15}, {"distance_Å": 2.4, "screening": -5.39e-05, "electrons": "55 σ, 64 π, 30 δ, 8 φ", "spin": 3, "S²": 3.8, "highest_filled_level_eV": -4.68, "dipole_D": 0.55, "next_configuration_eV": 0.39, "starts_tried": 16}]}, "convergence_with_the_basis": [{"distance_Å": 0.6, "r²SCAN_eV": {"double_zeta": 2931.5, "triple_zeta": 2893.7, "quadruple_zeta": 2886.0}, "triple_over_quadruple_in_%": 0.3}, {"distance_Å": 1.0, "r²SCAN_eV": {"double_zeta": 359.7, "triple_zeta": 351.8, "quadruple_zeta": 348.6}, "triple_over_quadruple_in_%": 0.9}, {"distance_Å": 1.6, "r²SCAN_eV": {"double_zeta": 26.93, "triple_zeta": 26.25, "quadruple_zeta": 26.09}, "triple_over_quadruple_in_%": 0.6}, {"distance_Å": 2.0, "r²SCAN_eV": {"double_zeta": 2.789, "triple_zeta": 2.77, "quadruple_zeta": 2.732}, "triple_over_quadruple_in_%": 1.4}], "against_VASP": {"about": "How close VASP's PAW files can come. These are other runs than those above: r²SCAN without spin and with Fermi smearing of 0.3 eV, for the pair and its atoms, so that both codes treat spin and occupations alike. The values are free energies. VASP had its PBE-made files, a cubic box of 11 Å and the stated cutoff. Its error is against PySCF with all electrons, and includes those of its frozen cores, its overlapping spheres, its cutoff and its box, and that of PySCF's basis. The box's reached 3.5% in tests with Cs, at 3 eV. VASP's error is given as a percentage only where the all-electron repulsion is over 3 eV. A null is a run that didn't converge or finish, as VASP's may not where its spheres overlap far.", "values": [{"distance_Å": 1.2, "all_electrons_eV": 143.6, "VASP_eV": {"Os and Tl at 400 eV": 16.59, "Os_pv and Tl_d at 400 eV": 113.1, "Os_sv_GW and Tl_sv_GW at 900 eV": 160.9}, "error_in_%": {"Os and Tl at 400 eV": -88.4, "Os_pv and Tl_d at 400 eV": -21.3, "Os_sv_GW and Tl_sv_GW at 900 eV": 12.0}}, {"distance_Å": 1.3, "all_electrons_eV": 93.23, "VASP_eV": {"Os and Tl at 400 eV": 12.73, "Os_pv and Tl_d at 400 eV": 78.94, "Os_sv_GW and Tl_sv_GW at 900 eV": 101.7}, "error_in_%": {"Os and Tl at 400 eV": -86.3, "Os_pv and Tl_d at 400 eV": -15.3, "Os_sv_GW and Tl_sv_GW at 900 eV": 9.1}}, {"distance_Å": 1.4, "all_electrons_eV": 60.48, "VASP_eV": {"Os and Tl at 400 eV": 10.07, "Os_pv and Tl_d at 400 eV": 54.85, "Os_sv_GW and Tl_sv_GW at 900 eV": 64.29}, "error_in_%": {"Os and Tl at 400 eV": -83.4, "Os_pv and Tl_d at 400 eV": -9.3, "Os_sv_GW and Tl_sv_GW at 900 eV": 6.3}}, {"distance_Å": 1.5, "all_electrons_eV": 38.95, "VASP_eV": {"Os and Tl at 400 eV": 7.96, "Os_pv and Tl_d at 400 eV": 37.38, "Os_sv_GW and Tl_sv_GW at 900 eV": 40.59}, "error_in_%": {"Os and Tl at 400 eV": -79.6, "Os_pv and Tl_d at 400 eV": -4.0, "Os_sv_GW and Tl_sv_GW at 900 eV": 4.2}}, {"distance_Å": 1.6, "all_electrons_eV": 24.64, "VASP_eV": {"Os and Tl at 400 eV": 6.091, "Os_pv and Tl_d at 400 eV": 24.66, "Os_sv_GW and Tl_sv_GW at 900 eV": 25.42}, "error_in_%": {"Os and Tl at 400 eV": -75.3, "Os_pv and Tl_d at 400 eV": 0.1, "Os_sv_GW and Tl_sv_GW at 900 eV": 3.1}}, {"distance_Å": 1.8, "all_electrons_eV": 8.742, "VASP_eV": {"Os and Tl at 400 eV": 2.729, "Os_pv and Tl_d at 400 eV": 9.105, "Os_sv_GW and Tl_sv_GW at 900 eV": 8.96}, "error_in_%": {"Os and Tl at 400 eV": -68.8, "Os_pv and Tl_d at 400 eV": 4.1, "Os_sv_GW and Tl_sv_GW at 900 eV": 2.5}}, {"distance_Å": 2.0, "all_electrons_eV": 1.68, "VASP_eV": {"Os and Tl at 400 eV": 0.075, "Os_pv and Tl_d at 400 eV": 1.824, "Os_sv_GW and Tl_sv_GW at 900 eV": 1.73}}, {"distance_Å": 2.2, "all_electrons_eV": -1.31, "VASP_eV": {"Os and Tl at 400 eV": -1.641, "Os_pv and Tl_d at 400 eV": -1.254, "Os_sv_GW and Tl_sv_GW at 900 eV": -1.3}}, {"distance_Å": 2.4, "all_electrons_eV": -2.441, "VASP_eV": {"Os and Tl at 400 eV": -2.489, "Os_pv and Tl_d at 400 eV": -2.415, "Os_sv_GW and Tl_sv_GW at 900 eV": -2.437}}]}, "notes_on_the_results": {"doubts": ["At 1.6, 1.8, 2.2 Å a coupled-cluster amplitude is over 0.25, so one determinant describes the pair poorly, and MP2 and CCSD(T) are less sure there."]}, "run_times": ["a free atom's levels in PySCF, in r²SCAN and then Hartree–Fock, to choose its frozen core, 2 runs (1 atoms): 9 to 20 s each on 16 vCPUs (AMD EPYC).", "all-electron runs of a free atom in PySCF: a search of its configurations in r²SCAN, and then LDA, PBE0, ωB97M-V, Hartree–Fock, MP2 and CCSD(T), 2 runs (1 atoms): 54 to 340 s each on 16 vCPUs (AMD EPYC, Intel Xeon).", "all-electron runs of the pair at each distance in PySCF: a search of its configurations in r²SCAN, and then LDA, PBE0, ωB97M-V, Hartree–Fock, MP2 and CCSD(T) (2 atoms): 16,387 s on 32 vCPUs (AMD EPYC).", "a search of the pair's configurations, in all-electron Hartree–Fock in PySCF (2 atoms): 13,995 s on 32 vCPUs (AMD EPYC).", "all-electron runs of a free atom in PySCF, from each high-spin filling of its s and d orbitals: r²SCAN, LDA, PBE0, ωB97M-V, Hartree–Fock, MP2 and CCSD(T) (1 atoms): 631 s on 16 vCPUs (AMD EPYC).", "all-electron r²SCAN single points without spin in PySCF, of the pair and its atoms (2 atoms): 740 s on 16 vCPUs (AMD EPYC)."]}